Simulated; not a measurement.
{"formula": "RbPbNpCl6", "space_group": "P-31c", "property": "band gap", "method": {"name": "HSE06, without phonons or spin–orbit coupling", "program": "dft", "known_error": "We have no test on such magnets, and in our tests on four magnetic dioxides of actinides HSE06 missed the measured gap by 0.3 eV on average."}, "notes": ["Spin–orbit coupling, which is left out, splits a partly filled f shell, and may change this gap markedly.", "The remaining notes are on the crystal's structure and ground state.", "A partly filled 5f shell has several states in r²SCAN, and a calculation can end in one that is up to 0.1 eV per atom above the lowest, with another gap and another ranking of the magnetic orders.", "The ground state's moments on neptunium are the spins alone, without the orbital moments that spin–orbit coupling brings. The real moments on neptunium, and their order, may be quite different, or they may vanish.", "r²SCAN puts the filled 5f levels of neptunium too high and the empty ones too low, so the real gap may be much wider than r²SCAN's, as it was by 1.5 to 2 eV in our tests of three dioxides.", "r²SCAN+rVV10 can choose the wrong magnetic order, or give one to a crystal that really has none."], "caution": "The crystal's structure or ground state is in some doubt; see the notes after the results.", "values": {"band_gap_eV": 3.79, "gap_type": "direct", "valence_top_at": "Γ", "conduction_bottom_at": "Γ", "least_direct_gap_eV": 3.79, "band_gap_with_spin_orbit_eV": null}, "structure": {"cell": {"a": 7.394, "c": 13.201}, "sites": [["Rb", "2b", 0, 0, 0], ["Pb", "2c", "1/3", "2/3", 0.25], ["Np", "2d", "2/3", "1/3", 0.25], ["Cl", "12i", 0.0144, 0.3804, 0.63]], "relaxed_in": "r²SCAN+rVV10", "starting_structure": "a calculated one from the Alexandria database"}, "ground_state": {"method": "r²SCAN+rVV10", "program": "dft", "energy_above_hull_meV_per_atom": 89, "band_gap_eV": 1.9, "band_gap_with_spin_orbit_eV": 1.67, "magnetic_order": "ferromagnetic", "kind_of_order_is_decided_in_this_method": false}, "notes_on_the_results": {"notes": ["Both edges belong to the majority spin.", "HSE06 with spin–orbit coupling isn't set up here for magnets. The change that the coupling makes in r²SCAN+rVV10 would leave a gap of 3.56 eV, but what it does to this partly filled shell there needn't hold in HSE06.", "The remaining notes are on the crystal's structure and ground state.", "The magnetic order is undecided, since the lowest states are too close to rank with confidence. The spins lie 7.4 Å or more apart and hardly couple, so they would be paramagnetic at all but the lowest temperatures.", "A run with spin–orbit coupling can settle in several states, so it was started both afresh and from the saved density of a run without the coupling. The start from the density gives the values with the coupling, since it ended 377 meV per Np atom below the fresh start, which had a gap of 0.44 eV. These starts can't rule out a still lower state. Each run that read the density was on the DFT code, and its time includes a repeat of the run that saved it."]}, "run_times": {"this_property": ["HSE06 single point with band energies, with its SCF unconverged (18 atoms, 18 k-points, bands at 2 k-points, spin-polarised): 1.9 min on 16 vCPUs (Intel Xeon).", "HSE06 single point with band energies (18 atoms, 18 k-points, bands at 2 k-points, spin-polarised): 8.2 min on 16 vCPUs (AMD EPYC).", "HSE06 single point with band energies (18 atoms, 18 k-points, bands at 2 k-points, spin-polarised): 4.3 min on 32 vCPUs (Intel Xeon).", "PBEsol+U single point, 3 runs (18 atoms, 2×2×2 k-mesh, spin-polarised): 31 s to 2.5 min each on 4 vCPUs (Intel Xeon), summing to 3.6 min.", "PBEsol+U search for the lowest filling of the orbitals (18 atoms, 2×2×2 k-mesh, spin-polarised, light settings): 1.7 min on 4 vCPUs (Intel Xeon).", "Together these used 5.4 vCPU-hours."]}}